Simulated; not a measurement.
{"formula": "Tl2HfBr6", "space_group": "R-3", "property": "effective masses", "method": {"name": "r²SCAN+rVV10 without spin–orbit coupling or phonons, as the bare bands' conductivity masses, averaged over each edge's carriers at 300 K", "program": "The DFT code and BoltzTraP2 26.3.1", "known_error": "In our tests against HSE06 with spin–orbit coupling, r²SCAN's mean masses were 8% off for the electrons of 12 semiconductors and 13% off for the holes of nine, which were mostly too light."}, "notes": ["A carrier's mass is the harmonic mean over directions.", "The distance to the next band is the least at one k-point, among the states within 0.1 eV of the edge.", "Spin–orbit coupling on its heavy atoms can change the masses markedly.", "Coordinates of k are in the reciprocal axes of the conventional cell.", "The remaining notes are on the crystal's structure and ground state.", "The gap of a halide in r²SCAN+rVV10 is typically 25 to 35% too narrow, by our tests.", "With spin–orbit coupling a gap in r²SCAN+rVV10 is usually too narrow, so it needn't be nearer the real one than the gap without."], "caution": "The crystal's structure or ground state is in some doubt; see the notes after the results.", "values": {"electron_mass_mₑ": 1.9, "electron_masses_by_direction_mₑ": {"in the ab plane": 2.0, "along c": 1.7}, "electron_density_of_states_mass_mₑ": 4.8, "effective_density_of_conduction_states_at_300_K_per_cm3": 2.7e+20, "conduction_bottom_at": "Γ", "distance_to_the_next_conduction_band_eV": 0.0, "hole_mass_mₑ": 2.1, "hole_masses_by_direction_mₑ": {"in the ab plane": 1.6, "along c": 4.3}, "hole_density_of_states_mass_mₑ": 5.9, "effective_density_of_valence_states_at_300_K_per_cm3": 3.6e+20, "valence_top_at": "near k = (0.06, 0.17, 0.43)", "distance_to_the_next_valence_band_eV": 0.08}, "structure": {"cell": {"a": 7.437, "c": 17.742}, "sites": [["Tl", "6c", 0, 0, 0.2557], ["Hf", "3a", 0, 0, 0], ["Br", "18f", 0.113, 0.3266, 0.0839]], "relaxed_in": "r²SCAN+rVV10", "starting_structure": "a calculated one, made by putting other elements into a structure from the Materials Project or the Crystallography Open Database and relaxing it with the learned potential PET-OMat"}, "ground_state": {"method": "r²SCAN+rVV10", "program": "dft", "energy_above_hull_meV_per_atom": 0, "magnetic_order": "none"}, "notes_on_the_results": {"notes": ["Three bands meet at the conduction bottom, to within 5 meV.", "The remaining notes are on the crystal's structure and ground state.", "The crystal's relaxation moved far from the starting structure.", "The crystal's strongest bonds, judged by their lengths, formed layers before its relaxation, and now form a three-dimensional network."]}, "run_times": {"this_property": ["r²SCAN+rVV10 single point with band energies, 3 runs (9 atoms, 50 k-points): from 8 s (bands at 1 k-point) to 24 s (bands at 33 k-points) on 4 vCPUs (Intel Xeon), summing to 43 s.", "r²SCAN+rVV10 single point with band energies, 4 runs (9 atoms, 50 k-points): from 9 s (bands at 320 k-points) to 14 s (bands at 274 k-points) on 16 vCPUs, summing to 47 s.", "BoltzTraP2, band interpolation and Boltzmann transport (9 atoms, 7 bands, 576 irreducible k-points): 24 s on 4 vCPUs (AMD EPYC).", "Together these used 17 vCPU-minutes."]}}